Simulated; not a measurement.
{"formula": "Ba4PdO6", "space_group": "R-3c", "property": "Bader charges", "method": {"name": "r²SCAN, with Bader's analysis of the density", "program": "our DFT code", "known_error": "In our tests on over 100 crystals, our DFT code's and VASP's mean charges of an element differed by 0.01 e in the median, and by about 0.3 e at most, in perchlorates, where our DFT code's match a calculation with all the electrons."}, "notes": ["Sites are numbered by element in the order of the structure's list, and are given only where an element's atoms differ by 0.05 e or more.", "A Bader charge is not an oxidation state: in a salt it's usually smaller, and in an alloy it also counts how the atoms share the space.", "Our own script averages the atoms' charges, and gives any maximum of the density on a bond between two like atoms of a non-metal or metalloid to those atoms.", "The remaining notes are on the crystal's structure and ground state.", "In our tests on compounds of Rh, Ir, Pd, Pt or Au with oxygen or a halogen, the gap in r²SCAN was typically 30 to 50% narrower than HSE06's, which may itself be too wide."], "structure": {"cell": {"a": 10.224, "c": 12.706}, "sites": [["Ba", "6a", 0, 0, 0.25], ["Ba", "18e", 0.3698, 0, 0.25], ["Pd", "6b", 0, 0, 0], ["O", "36f", 0.0216, 0.1766, 0.4058]], "relaxed_in": "r²SCAN", "starting_structure": "a calculated one from the Materials Project"}, "values": {"mean_charges_e": {"Ba": 1.53, "Pd": 1.31, "O": -1.23}, "charges_of_unlike_sites_e": {"Ba1": 1.47, "Ba2": 1.54}, "mean_basin_volumes_Å3": {"Ba": 23.7, "Pd": 11.2, "O": 14.3}}, "ground_state": {"method": "r²SCAN", "program": "our DFT code", "energy_above_hull_meV_per_atom": 0, "magnetic_order": "none"}, "run_times": {"this_property": ["Our DFT code, r²SCAN single point with Bader charges (22 atoms, 108 k-points): 22 s on 4 vCPUs (AMD EPYC)."]}}